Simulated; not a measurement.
{"formula": "SrCaMnRuO6", "space_group": "P2_1", "property": "electric field gradients and quadrupole couplings", "method": {"name": "r²SCAN+U (U = 1.7 eV on Mn)", "program": "dft", "known_error": "In our tests on 74 crystals, none a known magnet or with a U, 83 quadrupole couplings lay typically 10% from the measured ones, but small ones can be far off, and in four salts with nearly degenerate d orbitals Fe's Mössbauer splittings were mostly 1.6 to 3 times too large."}, "notes": ["The gradients are for atoms at rest. Vzz is the tensor's principal value of largest size. A coupling is the size of eQVzz/h, for the isotope's tabulated quadrupole moment Q (Stone, IAEA, INDC(NDS)-0833, 2021). A site's number counts its element's sites in the structure's order.", "The gradients are those of the magnetic state, whose order, uneven filling of the orbitals or slight distortion can give a site a gradient or an asymmetry that the structure's symmetry forbids. Where it makes a site's atoms differ, the largest is given. An NQR line leaves out the hyperfine field of that order, which would split it.", "The remaining notes are on the crystal's structure and ground state.", "r²SCAN+U can choose the wrong magnetic order, or give one to a crystal that really has none."], "caution": "The crystal's structure or ground state is in some doubt; see the notes after the results.", "values": {"sites": {"Sr": {"Vzz_1e21_V_per_m2": -4.53, "asymmetry": 0.73, "isotope": "87Sr", "quadrupole_coupling_size_MHz": 33.4, "highest_NQR_line_MHz": 5.32}, "Ca": {"Vzz_1e21_V_per_m2": -1.9, "asymmetry": 0.37, "isotope": "43Ca", "quadrupole_coupling_size_MHz": 1.87, "highest_NQR_line_MHz": 0.396}, "Mn": {"Vzz_1e21_V_per_m2": 3.32, "asymmetry": 0.06, "Vzz_axis": "towards a neighbouring O", "isotope": "55Mn", "quadrupole_coupling_size_MHz": 26.5, "highest_NQR_line_MHz": 7.95}, "Ru": {"Vzz_1e21_V_per_m2": 3.39, "asymmetry": 0.67, "isotope": "101Ru", "quadrupole_coupling_size_MHz": 37.7, "highest_NQR_line_MHz": 10.5}, "O1": {"Vzz_1e21_V_per_m2": 9.04, "asymmetry": 0.1, "isotope": "17O", "quadrupole_coupling_size_MHz": 5.59, "highest_NQR_line_MHz": 1.67}, "O2": {"Vzz_1e21_V_per_m2": 9.0, "asymmetry": 0.08, "isotope": "17O", "quadrupole_coupling_size_MHz": 5.57, "highest_NQR_line_MHz": 1.67}, "O3": {"Vzz_1e21_V_per_m2": 9.85, "asymmetry": 0.14, "isotope": "17O", "quadrupole_coupling_size_MHz": 6.1, "highest_NQR_line_MHz": 1.82}, "O4": {"Vzz_1e21_V_per_m2": 9.93, "asymmetry": 0.02, "isotope": "17O", "quadrupole_coupling_size_MHz": 6.15, "highest_NQR_line_MHz": 1.84}, "O5": {"Vzz_1e21_V_per_m2": 8.52, "asymmetry": 0.16, "isotope": "17O", "quadrupole_coupling_size_MHz": 5.27, "highest_NQR_line_MHz": 1.57}, "O6": {"Vzz_1e21_V_per_m2": 8.6, "asymmetry": 0.08, "isotope": "17O", "quadrupole_coupling_size_MHz": 5.33, "highest_NQR_line_MHz": 1.6}}}, "structure": {"cell": {"a": 5.506, "b": 5.547, "c": 7.593, "beta": 90.4}, "sites": [["Sr", "2a", 0.2451, 0, 0.0001], ["Ca", "2a", 0.2582, 0.0729, 0.4997], ["Mn", "2a", 0.2481, 0.5308, 0.7462], ["Ru", "2a", 0.2483, 0.5302, 0.2548], ["O", "2a", 0.0278, 0.2425, 0.7801], ["O", "2a", 0.0401, 0.2506, 0.2209], ["O", "2a", 0.1685, 0.5085, 0.5043], ["O", "2a", 0.3104, 0.5381, 0.9966], ["O", "2a", 0.461, 0.8085, 0.2966], ["O", "2a", 0.4704, 0.8179, 0.704]], "relaxed_in": "r²SCAN+U (U = 1.7 eV on Mn)", "starting_structure": "a calculated one from the Materials Project"}, "ground_state": {"method": "r²SCAN+U", "program": "dft", "energy_above_hull_meV_per_atom": 19, "magnetic_order": "ferrimagnetic"}, "notes_on_the_results": {"notes": ["Among the atoms of Mn, Vzz lies along 2 different directions.", "By Löwdin's projections, Mn's d orbitals hold 5.03 electrons, and dxy + dx²−y² − (dxz + dyz)/2 − dz² is +0.27, with z along the axis of Vzz. These counts move charge from anions to cations, so they compare only between sites with like neighbours, and to about 0.03 electron. A positive imbalance makes Vzz more positive, but uneven p orbitals, which aren't counted, often outweigh it.", "At Sr, Ca, Ru, O1, O2, O3, O4, O5 and O6, a coarser mesh of k-points may change the gradient by up to a quarter, or by 0.04 × 10²¹ V/m² where it is small.", "The remaining notes are on the crystal's structure and ground state.", "The electrons with a U may settle in several states, and this is the lowest that a search found in this cell.", "The crystal comes out as a metal with its U, which suits insulators: a U favours moments, and an order of charges or orbitals that would open a gap can be missed.", "The ground state leaves out spin–orbit coupling, which is strong on Ru, and can change or remove the moments, and with them the order and any gap."]}, "run_times": {"this_property": ["r²SCAN+U single point with electric field gradients, 2 runs (20 atoms, spin-polarised): 2.1 min (378 k-points) and 3.6 min (768 k-points) on 16 vCPUs (AMD EPYC).", "r²SCAN+U single point (20 atoms, 392 k-points, spin-polarised): 2.2 min on 16 vCPUs (AMD EPYC).", "Together these used 2.1 vCPU-hours."]}}